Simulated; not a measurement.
{"step": "CH3N(CH2)NH2* → CH3N(CH)NH2* + H*", "face": "Rh(111)", "about": "Part of a network of reactions for the thermal atomic layer deposition of Rh on itself. The slab was cut from the crystal at rev-vdW-DF2's lattice (a = 3.811 Å), and is 6.6 Å thick, with its lowest 50% of atoms held. In rev-vdW-DF2's tests of this slab with Cl, CO and an adatom, a finer k-mesh than the energies' moved an energy of adsorption by up to 0.01 eV (0.6%), a wider cell (where the site was the same) by 0.04 eV (2.1%), and more held layers by 0.06 eV (3.0%), where the percentages are of those energies' mean size. The clean slab has no moment in rev-vdW-DF2, but r²SCAN+rVV10 has a magnetic state that is 3 meV an atom lower, which isn't used.", "method": "Plane-wave PAW DFT in our DFT code. rev-vdW-DF2 made the structures and vibrations, from starts that learned potentials proposed, and r²SCAN+rVV10, optB88-vdW and RPBE are single points on those structures. optB88-vdW is close kin to rev-vdW-DF2, so their agreement shows little, and RPBE has no dispersion, so it binds large fragments too weakly. A star marks what is adsorbed. Each fragment is alone in its cell on a clean face, where a film that grows is crowded and rough. Energies are electronic, with no zero-point energy unless they say so. The slab is Rh64, with its lowest 32 atoms held, in a cell of 1.01 nm² by 25 Å, with a dipole correction. Its k-mesh is 2×2 shifted for structures and 3×3 shifted for energies, which are extrapolated from a Gaussian smearing of 0.2 eV. Each energy had a search for lower electronic states. rev-vdW-DF2's also tested for a magnet, and the other methods have spin only where it found one. Wavenumbers are with the slab held still, so by the reduced mass the stretch of a bond to one of its atoms is too low, by up to about half where that atom is much the lighter. Reactants and products are each at their lowest found, and apart, from runs that aren't among those timed here. Atoms count as bonded within 1.22 times the sum of their covalent radii plus 0.1 Å, and hollows of different stacking aren't told apart.", "search": "The learned potential PET-MAD began 18 scans and 40 guesses with the bonds half made, and refined the lowest, which it also tried at 24 other places. Another learned potential climbed from 32 copies of the lowest tops. DFT tried 3 of the lowest paths, and a lower one may exist. Moves between sites and conformers are taken to be faster than the step. One calculator jumped between all these structures, which is the likely cause of any warning on its trajectory's energy.", "known_errors": ["Against 15 barriers of small molecules on Ru, Rh, Ir and NiAl, derived from measurements (three are those of functionals that match molecular beams, one of them RPBE), the mean absolute error was 0.41 eV (46% of the mean size) in rev-vdW-DF2, 0.50 (55%) in r²SCAN+rVV10, 0.35 (39%) in optB88-vdW and 0.16 (18%) in RPBE. On average rev-vdW-DF2 put the 7 from the gas 0.56 eV (77%) too low, the 5 splittings on the surface 0.29 eV (31%) too low and the 3 recombinations 0.28 eV (22%) too high. In rev-vdW-DF2, 29 differences between them of over 0.2 eV (0.87 on average) were 58% off, and 86% had the right sign. So rev-vdW-DF2 missed our pass mark (0.2 eV and 25%, with differences under 50% off and 85% right in sign). RPBE met it. Trends between faces are barely tested. No measured case had a halogen, a precursor or a large ligand, or was on Mo or a silicide.", "A random 162 steps were searched again on PET-MAD alone, about three times as hard and from another seed. In rev-vdW-DF2 its top was over 0.1 eV lower (about 14% of a typical barrier) in 24, and that much higher in 11. Only 10 of the lower ones were converged saddles that lead to the products, and those were at most 0.5 eV lower.", "As a test of the program alone, VASP made r²SCAN+rVV10 single points on the same structures for 1099 steps of smaller fragments without spin. Its barriers differed from our DFT code's by a mean 0.004 eV (0.6% of their mean size), and by at most 0.03."], "outcome": "The top is a saddle that was converged on DFT's forces, with a negative curvature along its mode. DFT relaxations from its two sides gave the structures before and after it. Those could stop at 0.05 eV/Å, so either may be a shelf and no true minimum.", "top_above_the_reactants_eV": {"rev-vdW-DF2": 0.62, "r²SCAN+rVV10": 0.6, "optB88-vdW": 0.72, "RPBE": 0.72, "range": "0.12 eV, 18% of their mean size (0.12 eV without RPBE)"}, "reaction_energy_eV": {"rev-vdW-DF2": -0.06, "r²SCAN+rVV10": -0.11, "optB88-vdW": 0.04, "RPBE": 0.04, "range": "0.15 eV, of values near zero (0.15 eV without RPBE)", "signs": "differ"}, "rates": {"about": "By transition-state theory, at kT/h over the highest in free energy of the top and the two sides, with no tunnelling, diffusion or count of equivalent paths. Where two fragments meet, a constant is per site, and is to be multiplied by both coverages. The adsorbate's atoms vibrate harmonically on a rigid slab, with imaginary modes and those under 50 cm⁻¹ raised to that, which understates the entropy of what is loosely bound.", "°C": [200, 300, 400], "forward": {"rev-vdW-DF2_zero_point_change_to_the_top_eV": -0.16, "rev-vdW-DF2_prefactor_over_the_top_at_300_°C_per_s": "6.6e+12", "log10_rate_constant_per_s": {"rev-vdW-DF2": [7.9, 8.8, 9.5], "r²SCAN+rVV10": [8.1, 9.0, 9.6], "optB88-vdW": [6.9, 8.0, 8.8], "RPBE": [6.8, 7.9, 8.7], "range": [1.3, 1.1, 0.9], "range_without_RPBE": [1.2, 1.0, 0.8]}}, "backward": {"rev-vdW-DF2_zero_point_change_to_the_top_eV": 0.0, "rev-vdW-DF2_prefactor_over_the_top_at_300_°C_per_s": "9.8e+12", "log10_rate_constant_per_s": {"rev-vdW-DF2": [5.7, 7.0, 7.9], "r²SCAN+rVV10": [5.3, 6.7, 7.7], "optB88-vdW": [5.7, 7.0, 7.9], "RPBE": [5.6, 6.9, 7.9], "range": [0.4, 0.3, 0.2], "range_without_RPBE": [0.4, 0.3, 0.2]}}}, "in_rev-vdW-DF2": {"apart": {"CH3N(CH2)NH2*": "C to 1 Rh; N to 1 Rh (×2)", "CH3N(CH)NH2*": "C to 2 Rh; N to 1 Rh (×2)", "H*": "H to 3 Rh"}, "along_the_path": {"before": {"eV_against_the_top_on_the_structures_mesh": -0.62, "parting_C1–H2_Å": 1.1, "bonded": "C to 1 Rh; N to 1 Rh (×2)"}, "top": {"eV_against_the_top_on_the_structures_mesh": 0.0, "parting_C1–H2_Å": 1.55, "bonded": "C to 2 Rh; H to 1 Rh; N to 1 Rh (×2)"}, "after": {"eV_against_the_top_on_the_structures_mesh": -0.74, "parting_C1–H2_Å": 3.17, "bonded": "C to 2 Rh; H to 3 Rh; N to 1 Rh (×2)"}}, "at_the_top": {"bonds_to_the_slab_Å": {"C1–Rh(s)": [2.03, 2.13], "H2–Rh(s)": [1.62], "N4–Rh(s)": [2.11], "N9–Rh(s)": [2.18]}, "own_bonds_Å": {"C1–N4": 1.49, "N4–C5": 1.48, "N4–N9": 1.48}, "bader_charge_e": -0.03, "bader_charges_e": {"C1": 0.05, "N4": -0.63, "C5": 0.29, "N9": -0.66}, "work_function_eV": {"clean": 5.43, "with_it": 3.87}, "d_band_centre_of_the_bonded_atoms_when_clean_eV": -1.77, "largest_move_of_a_slab_atom_Å": 0.2, "wavenumbers_cm-1": "856i 136 148 189 254 278 327 381 444 484 543 582 596 745 822 927 1017 1031 1100 1141 1184 1261 1383 1417 1433 1529 1871 2883 2907 3005 3037 3255 3366", "structure_Å": "C1 0.00 0.00 1.65; H2 -0.94 -1.23 1.82; H3 -0.45 0.48 2.55; N4 1.35 -0.56 1.97; C5 1.42 -1.47 3.13; H6 1.14 -0.93 4.05; H7 2.44 -1.88 3.20; H8 0.72 -2.29 2.94; N9 2.32 0.55 2.10; H10 1.90 1.32 2.65; H11 3.15 0.18 2.58; Rh(s) -1.03 -1.16 0.20; Rh(s) 0.22 1.20 0.03; Rh(s) 1.67 -1.24 0.01; Rh(s) 2.94 1.13 0.10"}}, "run_times": ["a search for a fragment's poses with the learned potential PET-MAD (75 atoms): 328 s on 16 vCPUs (AMD EPYC).", "a search for a step's saddles with the learned potential PET-MAD (75 atoms): 464 s on 16 vCPUs (AMD EPYC).", "rev-vdW-DF2 search for a saddle and its ends in our DFT code, with the learned potential PET-MAD choosing the steps (75 atoms): 1,103 s on 16 vCPUs (Intel Xeon).", "rev-vdW-DF2 relaxation of a slab in our DFT code (64 atoms): 27 s on 16 vCPUs (AMD EPYC).", "rev-vdW-DF2 single point on a slab in our DFT code, with a search for lower electronic states, 3 runs (64 to 75 atoms): 18 to 347 s each on 16 vCPUs (AMD EPYC).", "r²SCAN+rVV10 single point on a slab in our DFT code, with a search for lower electronic states, 2 runs (64 to 75 atoms): 101 to 196 s each on 16 vCPUs (AMD EPYC).", "optB88-vdW single point on a slab in our DFT code, with a search for lower electronic states, 2 runs (64 to 75 atoms): 40 to 77 s each on 16 vCPUs (AMD EPYC).", "RPBE single point on a slab in our DFT code, with a search for lower electronic states, 2 runs (64 to 75 atoms): 29 to 39 s each on 16 vCPUs (AMD EPYC).", "searches for saddles and their ends with a learned potential, and not DFT (75 atoms): 8 s on one shared H100.", "rev-vdW-DF2 force constants of an adsorbate by finite differences in our DFT code, 2 runs (75 atoms): 590 to 592 s each on 16 vCPUs (AMD EPYC)."]}